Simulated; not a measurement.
{"formula": "Cu2HgGeTe2Se2", "space_group": "C2", "property": "point defect", "of": {"defect": "Cu vacancy"}, "method": {"name": "HSE06 supercell at one k-point, with the atoms held where r²SCAN+rVV10 left them after a search in PBEsol, and corrected for its size", "program": "VASP 6.6.1, with our DFT code for the band gap and the permittivities, and pydefect 0.10.1 for the correction", "known_error": "This sort of defect wasn't checked systematically, but donors' levels deeper than 0.1 eV were 0.3 eV from measured ones on average, and anion vacancies' 0.5 eV; those tests had no host whose gap r²SCAN closes."}, "notes": ["Charges from +1 to −1 were calculated, in a supercell of 48 atoms whose images lie 11.1 Å apart. There, at one mean-value k-point, away from Γ, VASP relaxed six defect structures with PBEsol, and then, with r²SCAN+rVV10, the best at each charge that the defect held. A relaxation stops, often at its first step in the second functional, once it is predicted to gain under 4 meV more in the first or 8 meV in the second, and that gain is counted. One that runs out of steps may have up to 50 meV left. The size correction (after Kumagai and Oba) uses a static permittivity of 16.2 to 19.0 by axis, from our DFT code's perturbation theory with r²SCAN. That functional gives this crystal next to no gap, so the permittivity is a rough one, from a coarse k-mesh that avoids the points of high symmetry.", "A shallow level's depth isn't the hybrid's own, since the model takes its mass and permittivity from the study in r²SCAN.", "The remaining notes are on the crystal's structure and ground state.", "r²SCAN+rVV10 puts Cu's and Ag's filled d levels too high, so such a compound's gap is typically 0.6 to 1.1 eV too narrow, and can close."], "caution": "Some of these results are doubtful; see the notes after them.", "values": {"host_band_gap_eV": 0.42, "stable_charges": [0, -1], "transition_levels": [{"charges": "0/-1", "above_valence_band_eV": 0.06, "below_conduction_band_eV": 0.36, "kind": "shallow acceptor"}]}, "structure": {"cell": {"a": 12.838, "b": 5.965, "c": 5.95, "beta": 116.75}, "sites": [["Cu", "4c", 0.2498, 0, 0.2773], ["Hg", "2a", 0, 0.5035, 0], ["Ge", "2b", 0, 0.0315, 0.5], ["Te", "4c", 0.1416, 0.7773, 0.8699], ["Se", "4c", 0.134, 0.2424, 0.3976]], "relaxed_in": "r²SCAN+rVV10", "starting_structure": "a calculated one from the Open Quantum Materials Database"}, "ground_state": {"method": "r²SCAN+rVV10", "program": "our DFT code", "energy_above_hull_meV_per_atom": 20, "magnetic_order": "none"}, "notes_on_the_results": {"notes": ["VASP then ran HSE06 on two of the defect's structures and on the perfect cell, with the atoms held. Those are the states that were stable in r²SCAN or might become so, and the hybrid hasn't tested any other charge. The valence-band top is the perfect cell's highest level, moved by r²SCAN's step from its k-point to the true top, and the gap of 0.4 eV is HSE06's by our DFT code. Spin–orbit coupling is left out, and may narrow that gap by up to a few tenths of an eV.", "As the Fermi level rises through the gap, the defect's charge goes from 0 to −1. (0/−1) is shallow: no deeper state of its hole was found, and a hydrogen-like model with a calculated band mass of 1.4 free-electron masses binds it by roughly 0.062 eV. No positive state was found to be stable in the gap.", "Counting from the valence-band top, the study from r²SCAN+rVV10's energies, in the same gap, has (0/−1) shallow, about 0.062 eV from the valence-band top by a hydrogen-like model.", "At a charge of −1, its 2 nearest Se (at first 2.40 Å away) move about 0.1 Å inwards, and its 2 nearest Te (at first 2.56 Å away) move about 0.2 Å inwards.", "In HSE06 some of the charge is in a band at a charge of 0, so that state is left out.", "These further numbers aren't settled. A state at a charge of 0 isn't counted, since some of the charge is in a band. If it is counted, then by HSE06's own states, at 0 and −1, (0/−1) lies 0.07 eV inside the valence band. The energy of so spread a hole depends on the cell. At its one k-point, the perfect crystal's highest filled level lies 0.25 eV below the valence-band top, and the hole gains up to 0.11 eV by exchange with itself.", "With so narrow a gap in r²SCAN the bands are far from parabolic, so the band mass is rough, and so is a shallow level's depth.", "In r²SCAN+rVV10 the crystal's bands meet or nearly do, so its step to the valence-band top is rough."]}, "run_times": {"this_property": ["Our DFT code, r²SCAN single point (8 atoms, 48 k-points): 11 s on 4 vCPUs (AMD EPYC).", "Our DFT code, r²SCAN single point (8 atoms, 432 k-points): 17 s on 16 vCPUs (AMD EPYC).", "Our DFT code, r²SCAN single point with band energies (8 atoms, 216 k-points, bands at 282 k-points): 35 s on 16 vCPUs (AMD EPYC).", "Our DFT code, r²SCAN single point with band energies, 3 runs (8 atoms): from 13 s (5×5×5 k-mesh, bands at 4 k-points) to 29 s (216 k-points, bands at 15 k-points) on 4 vCPUs (AMD EPYC), summing to 69 s.", "Our DFT code, HSE06 single point with band energies, 2 runs (8 atoms, 75 k-points): 2.3 min (bands at 2 k-points) and 2.4 min (bands at 5 k-points) on 16 vCPUs (AMD EPYC).", "Our DFT code, HSE06 single point (8 atoms, 75 k-points): 1.8 min on 16 vCPUs (AMD EPYC).", "Our DFT code, r²SCAN DFPT permittivity and Born charges with their ground state (8 atoms, 42 k-points): 3.1 min on 16 vCPUs (AMD EPYC).", "Our DFT code, r²SCAN DFPT Γ-point phonons with their ground state (8 atoms, 42 k-points): 14 min on 16 vCPUs (AMD EPYC).", "pydefect, finite-size charge corrections, 6 runs: 2 to 3 s each on 4 vCPUs, summing to 15 s.", "Its runs, timed or not, include those on the perfect crystal, and the semilocal search for the defect's structures."]}}